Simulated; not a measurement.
{"formula": "Y3Mg2RhPt2Zn", "space_group": "Amm2", "property": "optical response and colour of a metal", "method": {"name": "r²SCAN", "program": "dft", "known_error": "In our tests on 21 metals, its reflectance near 633 nm missed the measured one by 4 percentage points in the median, but by 19 to 28 in copper, TiN and AuAl₂, and in an earlier test by 38 in VN."}, "notes": ["The spectrum is that of independent particles, without local fields or spin–orbit coupling. The free electrons' damping isn't calculated, but taken as 0.1 eV. The transitions between bands are smeared by 0.1 eV, and their lifetimes, which would smooth peaks and dips, are left out.", "A reflectance is a flat surface's at normal incidence, and the colour is that of its mirror reflection in daylight. They and ε are means over polarisations. The film is free-standing and has that mean ε, and the sunlight is AM1.5G. The sphere is far smaller than the wavelength, and a value for a range is a mean over photon energy. The dip is the lowest clear local minimum from 390 to 750 nm, and its place is only rough.", "The lowest plasmon is taken as the first energy at which ε₁ rises through zero with an ε₂ under 2, or under 5 if that zero is sharp. The strongest peak of energy loss can lie far higher. Over 8 eV ε₁ often grazes zero, so the plasmon can be many eV wide, and another zero could have counted. Its energy hasn't been tested against measurement."], "values": {"unscreened_plasma_energy_of_free_electrons_eV": 3.17, "least_unscreened_plasma_energy_over_polarisations_eV": 2.71, "polarisation_of_plasmon_and_onset": "along a", "lowest_plasmon_eV": 12.45, "interband_onset_eV": null, "reflectance_percent": {"450 nm": 46, "550 nm": 45, "633 nm": 61, "650 nm": 62}, "permittivity_at_633_nm": {"ε1": -7.4, "ε2": 13}, "dip_in_reflectance": {"wavelength_nm": 520, "reflectance_percent": 44}, "interband_ε2": {"0.5 eV": 97, "0.75 eV": 54, "1 eV": 37, "1.25 eV": 28, "1.5 eV": 21, "2 eV": 12, "3 eV": 12, "5 eV": 6.2}, "plasmonic_quality_−ε1/ε2_at_633_nm": 0.57, "colour_CIELAB": {"L*": 75, "a*": 10, "b*": 3, "C*": 11}, "sunlight_absorbed_by_an_opaque_piece_percent": 39, "daylight_through_a_10_nm_film_percent": 38, "width_of_hyperbolic_range_eV": 0.0, "absorption_of_a_small_sphere_in_water_um2_per_um3": {"400 to 700 nm": 21, "700 to 1350 nm": 5.5}, "mean_interband_ε2_from_800_to_2500_nm": 43}, "structure": {"cell": {"a": 3.948, "b": 12.684, "c": 7.355}, "sites": [["Y", "2a", 0, 0, 0], ["Y", "4d", 0, 0.1964, 0.3633], ["Mg", "4e", 0.5, 0.1188, 0.6952], ["Rh", "2a", 0, 0, 0.5538], ["Pt", "4e", 0.5, 0.17, 0.067], ["Zn", "2b", 0.5, 0, 0.3258]], "relaxed_in": "r²SCAN", "starting_structure": "a calculated one from the Open Quantum Materials Database"}, "ground_state": {"method": "r²SCAN", "program": "dft", "energy_above_hull_meV_per_atom": 17, "magnetic_order": "none"}, "notes_on_the_results": {"notes": ["The free electrons' plasma energy is 3.17 eV (3.9 along a, 2.7 along b and 2.7 along c). The plasmon is given for light polarised along a, where the crystal conducts best. That polarisation's ε₁ first rises through zero at 2.74 eV, but with an ε₂ of 10 that is too damped to count as a plasmon. The lowest zero that is sharp, or has little loss, is the plasmon at 12.45 eV. By axis, the lowest plasmons are: none under 8 eV (a zero at 2.74 eV is too damped) along a, none under 8 eV (a zero at 0.18 eV is too damped) along b and 7.26 eV (a zero at 2.27 eV is too damped) along c.", "Up to 8 eV, the mean ε₂ of the transitions between bands has a local peak of 13 at 2.8 eV. For light polarised along a, the ε₂ of the transitions between bands is already over 1 at 0.3 eV, the lowest energy that is looked at, so no onset is given. A clear window, in which it stays under 1 just above the plasmon, is looked for only where the plasmon lies under 5 eV.", "At 633 nm, depending on the polarisation, it reflects 64% along a, 59% along b and 60% along c, a contrast of 4 points by the unrounded values.", "The absorption of a small sphere of it in water has no strong, clear peak between 0.5 and 5 eV, but rises to 80 μm² per μm³ by 5 eV. The sphere's plasmon needs ε₁ near −3.5 and a small ε₂.", "From 2.28 eV to 2.92 eV, ε₁ is negative for one polarisation and positive for another, and that is the widest of several such stretches. But to count as hyperbolic it has to be larger in size than ε₂ in both, and no such range is 0.05 eV wide. Within that stretch it comes nearest at 2.40 eV, where ε is −1.9 + 9.8i along a, 1.0 + 11i along b and 1.8 + 12i along c."]}, "run_times": {"this_property": ["r²SCAN single point with independent-particle optics (9 atoms, 360 k-points, 90-point k-mesh for the optics, 144 bands, k·p interpolation between the k-points): 1.9 min on 4 vCPUs (AMD EPYC)."]}}